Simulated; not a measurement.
{"formula": "RbCuO2", "space_group": "Cmcm", "property": "large polarons", "method": {"name": "r²SCAN, by Fröhlich's model and Feynman's solution of it, from the band masses, the Born charges and the vibrations at Γ", "program": "dft", "known_error": "In our tests on six simple semiconductors and halides, the electrons' coupling lay within 20% of the value that follows from measurements in five (listed by Devreese, arXiv:cond-mat/0004497) and was half of it in CuCl (whose measured phonon we took from memory), and holes, edges of d or f bands and compounds of Pb, Bi or Po weren't tested."}, "notes": ["Masses are in electron masses, at the polar phonons' energy from each band edge, and α is the Fröhlich coupling. The model leaves out short-range forces, which can trap a carrier whatever its α.", "Here k is in the reciprocal vectors of the cell that is given.", "The remaining notes are on the crystal's structure and ground state.", "In our tests on oxides and fluorides of Cu or Ag that is beyond divalent, the gap in r²SCAN was typically 45 to 65% narrower than HSE06's, which may itself be too wide."], "caution": "Some of these results are doubtful; see the notes after them.", "values": {"electron_frohlich_coupling": 4.56, "electron_polaron_binding_meV": 139, "electron_polaron_mass_m_e": null, "hole_frohlich_coupling": 6.45, "hole_polaron_binding_meV": null, "hole_polaron_mass_m_e": null, "mean_longitudinal_polar_phonon_meV": 30}, "structure": {"cell": {"a": 4.84, "b": 11.878, "c": 5.407}, "sites": [["Rb", "4c", 0, 0.1915, 0.25], ["Cu", "4c", 0, 0.498, 0.25], ["O", "8f", 0, 0.3976, -0.0038]], "relaxed_in": "r²SCAN", "starting_structure": "a measured one from the Crystallography Open Database"}, "ground_state": {"method": "r²SCAN", "program": "dft", "energy_above_hull_meV_per_atom": 0, "magnetic_order": "none"}, "notes_on_the_results": {"notes": ["ε∞ is 3.58 and ε₀ is 6.14, and 1/ε∞ − 1/ε₀, as a mean over directions, is 0.124. The longitudinal polar modes that screen most lie between 14 and 88 meV. One mean stands for them only roughly.", "Electrons, at the zone-boundary point k = (0, 1, 0.5): the conductivity mass is 1.7, and α uses ⟨√m⟩² = 2.2, over 2 bands. Summed over the polar modes, α is 4.56, and with a mean phonon of 29 meV the length √(ħ/2mω) is 7.9 Å. The polaron is bound by 139 meV, and its mass is 8.9. With the band's anisotropy, the coupling is taken to add to the polaron's mass as α = 5.54 would in a round band. The bands' mixing, which is left out, would make the polaron heavier. By direction and band, the masses run from about 0.33 to 6.7 or more, so one mass stands for them only roughly. The polaron's mass counts as no value, since at so strong a coupling it rises steeply with any error in α, and the carrier may trap itself.", "Holes, at a point near k = (0.4, 0, 0): the conductivity mass is 2.6, and α uses ⟨√m⟩² = 4.1. Summed over the polar modes, α is 6.45, and with a mean phonon of 28 meV the length √(ħ/2mω) is 5.7 Å. The polaron is bound by 206 meV, and its mass is 150. With the band's anisotropy, the coupling is taken to add to the polaron's mass as α = 8.92 would in a round band. By direction and band, the masses run from about 0.95 to 14 or more, so one mass stands for them only roughly. The polaron's binding and mass count as no value, since so strongly coupled a carrier may well trap itself and hop, which a large polaron's model doesn't describe.", "With so narrow a calculated gap, ε∞ and a light band's mass can be far off, and the polarons' values with them."]}, "run_times": {"this_property": ["r²SCAN DFPT Γ-point phonons, permittivity and Born charges with their ground state (8 atoms, 96 k-points, further k-points of its own for the field's response): 60 s on 4 vCPUs (Intel Xeon Platinum 8488C).", "r²SCAN single point with band energies, 2 runs (8 atoms, 72 k-points): 12 s (bands at 56 k-points) and 17 s (bands at 98 k-points) on 4 vCPUs (Intel Xeon).", "Together these used 5.9 vCPU-minutes."]}}